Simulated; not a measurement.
{"title": "Infrared bands before and after a step. BH₃(g) + H* → BH₂* + H₂(g), at a surface Si atom on H-covered Si(001)-2×1", "sort": "exchange with a surface group", "process": "epitaxy on Si from the vapour, or its doping, pretreatment or contamination", "surface": "H-covered Si(001)-2×1: rows of dimers, eight to a cell. Each dangling bond bears H. The site is a surface Si atom. In the equation, * marks a group on the surface.", "molecules": ["borane"], "series": [{"series": "exchange with a surface group, as the reaction changes (crystal: Si; face: (001)-2×1; cover of the other sites: H; at a surface Si atom)", "what_changes": "the reaction", "here": "BH₃(g) + H* → BH₂* + H₂(g)"}, {"series": "exchange with a surface group, as the crystal changes (reaction: BH₃(g) + H* → BH₂* + H₂(g); face: (001)-2×1; cover of the other sites: H)", "what_changes": "the crystal", "here": "Si, at a surface Si atom"}, {"series": "exchange with a surface group, as the crystal changes (reaction: BH₃(g) + H* → BH₂* + H₂(g); face: (001)-2×1; cover of the other sites: H; strain: that of growth on Si; at a surface Si atom)", "what_changes": "the crystal", "here": "Si"}, {"series": "exchange with a surface group, as the face changes (reaction: BH₃(g) + H* → BH₂* + H₂(g); crystal: Si; cover of the other sites: H)", "what_changes": "the face", "here": "(001)-2×1, at a surface Si atom"}, {"series": "exchange with a surface group, as the site's atoms change (reaction: BH₃(g) + H* → BH₂* + H₂(g); crystal: Si; face: (001)-2×1; cover of the other sites: H)", "what_changes": "the site's atoms", "here": "at a surface Si atom"}, {"series": "exchange with a surface group, as the strain changes (reaction: BH₃(g) + H* → BH₂* + H₂(g); crystal: Si; face: (001)-2×1; cover of the other sites: H; at a surface Si atom)", "what_changes": "the strain", "here": "none"}, {"series": "exchange with a surface group, as a guest atom changes (reaction: BH₃(g) + H* → BH₂* + H₂(g); crystal: Si; face: (001)-2×1; cover of the other sites: H; at a surface Si atom)", "what_changes": "a guest atom", "here": "none"}], "method": {"structures": "The slab has 7 atomic layers, and was built at the bulk's r²SCAN+rVV10 lattice constants. Its lowest two layers are held, as is the underside's ending of H. The top's reconstruction and cover were chosen, and weren't tested against others. A learned potential (or in a few steps a rule) proposed the step's product, and r²SCAN+rVV10 in our DFT code relaxed it and the surface before the step. Lower forms may exist. The periodic cell is 15.37 by 15.37 Å at 90°, with about 10 Å of vacuum along z. For this record each method relaxed all but the 64 held atoms again, in that same cell, by our quasi-Newton optimiser on VASP's forces, to 0.015 eV/Å unless a doubt says otherwise.", "dft": "Plane-wave PAW DFT in VASP 6.6.1, with a cutoff of 520 eV, the single k-point (0.25, 0.25), Gaussian smearing of 0.02 eV, a dipole correction, and no spin unless a note says so. A value is r²SCAN+rVV10's unless it names another method.", "vibrations": "Each method's force constants are from central differences of its forces, at ±0.03 Å, or ±0.015 Å for an H on C, N, O, F or another H. Only the atoms whose positions are listed move: the added and the reacting groups, some other groups whose bond to H the step stretches, shortens or turns, and some of the atoms that hold them. The others are held in place, and atoms that a translation of the slab relates share their constants.", "bands": "A band gathers nearby modes with one assignment, and gives their summed intensity and their mean wavenumber, weighted by the intensities of r²SCAN+rVV10's modes. Another method's modes, and those with every moving H replaced by D, are matched by overlap, and left out where that is poor. Modes under 300 cm⁻¹ aren't given, nor the slab's own, nor most that are dark because like groups move out of phase. A band's coupling is the kinetic energy that the held neighbours would have as free masses, as a share of its own. It's stated from 4%, where the band is less sure, and the band is left out from 8%, or from 30% for a ligand's own motion. Some that are given still lie among the slab's own phonons, and would mix with them.", "assignments": "Our code makes the assignments, by each bond's share of the potential energy and the bends' kinetic energies. Shares are rough for bends, and for bonds in a ring or a bridge, so a name with a share under half is unsure too. “On” lists a group's bonded neighbours, and a dash says nothing of a bond's order. Symmetric and antisymmetric compare a bridge's bonds to like atoms, and otherwise the like bonds of the atom that is named first. A force constant is the Cartesian one between the bond's two atoms, along the bond, and not a valence one.", "intensities": "An intensity is the usual double-harmonic one, per mole of cells, for only the named directions of the field. The normal one is from the slope of the whole cell's dipole, so it includes the slab's screening, and is that for a field in the vacuum. That slope is found from the forces in fields of ±0.1 V/Å. The in-plane one sums both directions, from PBEsol's Born charges by perturbation theory, with no dipole correction. These are rough on so few k-points, and what their sum misses zero by is taken off the slab's own heavy atoms. ", "anharmonicity": "“With anharmonicity” is an estimate for stretches of H, which takes each bond as a Morse oscillator whose exponent is from DFT's forces at ±0.06 Å, with one exponent for all of a carbon's H. It's rough for hydrogen-bonded groups."}, "known_errors": ["Against 31 measured bands of groups on semiconductors, r²SCAN+rVV10's wavenumbers (with anharmonicity for stretches of H, and otherwise harmonic) are a median 0.6% off, or 12 cm⁻¹, with 12 too high. 30 are within 6%, and the worst is 7% off. Of 23 differences of 20 cm⁻¹ or more between like bands, 23 have the right sign, and their median error is 30%. That passed our marks, which were a median of 2.5%, nine in ten within 6%, four signs in five, and differences to 50%.", "Intensities weren't checked on surfaces. In 21 measured bands of 8 small gases, r²SCAN+rVV10's are a median 18% off, and lie between 0.7 and 1.6 times the measured ones, which are themselves unsure by 10 to 20%.", "The former's intensities of over 10 km/mol changed by a median of under 1% (at most 87%).", "The former's intensities of over 10 km/mol changed by a median 3% (at most 25%).", "Wavenumbers are unscaled, and are for this one structure at rest, with its periodic images moving in phase. Overtones, Fermi resonances, line widths, temperature, other conformers and sites, and coupling to groups that are held are all left out."], "before_the_step": {"moving_atoms": "Si₂H₂", "modes_given": "6 of 12", "agreement": "rev-vdW-DF2's wavenumbers lie a mean 4.0% below r²SCAN+rVV10's. PBEsol's wavenumbers lie a mean 4.4% below r²SCAN+rVV10's.", "positions_Å": "Si11 8.40 7.69 13.74; Si12 10.81 7.69 13.74; H159 7.87 7.69 15.13; H160 11.35 7.69 15.13"}, "after_the_step": {"moving_atoms": "BSi₂H₃", "modes_given": "11 of 18", "agreement": "rev-vdW-DF2's wavenumbers lie a mean 2.7% below r²SCAN+rVV10's, and it agrees on the order of 16 of 16 pairs of bands 20 to 200 cm⁻¹ apart. PBEsol's wavenumbers lie a mean 3.6% below r²SCAN+rVV10's, and it agrees on the order of 16 of 16 pairs of bands 20 to 200 cm⁻¹ apart.", "positions_Å": "Si11 8.24 7.69 13.70; Si12 11.25 7.69 13.89; H160 12.42 7.69 14.83; B161 9.55 7.69 15.11; H163 9.67 6.65 15.70; H164 9.67 8.73 15.71"}, "difference_spectrum": {"about": "r²SCAN+rVV10's harmonic spectrum of the moving groups alone, after the step less before, for a field along the normal, with Gaussian lines 20 cm⁻¹ wide at half height. These are its largest peaks above 950 cm⁻¹ that come from the bands given, each as the km/mol of one line of the same height. A band that only shifts makes a loss beside a gain, though one of the two can be too low or too weak to be listed. Gases aren't included. Nor are any groups that were held, whose intensities can change by as much or more, as an adsorbate screens or turns them.", "peaks": [{"per_cm": 2464, "gain": 14, "mostly": "symmetric B–H stretch of BH₂ on two Si"}, {"per_cm": 2157, "mostly": "Si–H stretch of SiH on three Si"}, {"per_cm": 2113, "mostly": "Si–H stretch of SiH on B and two Si"}, {"per_cm": 1070, "mostly": "scissor of BH₂ on two Si"}], "held_groups": "By PBEsol's forces in fields of ±0.1 V/Å, and with each bond as a local mode, the held bonds' stretches' summed normal intensity goes from 188 to 164 km/mol for 14 Si–H."}, "run_times": ["r²SCAN+rVV10 relaxation in VASP, after a rough warm-up in PBEsol, 2 runs (160 to 162 atoms): 865 to 1,908 s each on 32 vCPUs (AMD EPYC).", "r²SCAN+rVV10 force constants and dipole derivatives by finite differences in VASP, after a rough warm-up in PBEsol, 3 runs (160 to 162 atoms): 5,390 to 11,647 s each on 32 vCPUs (AMD EPYC).", "r²SCAN+rVV10 forces in two fields along the normal in VASP, after a rough warm-up in PBEsol, 2 runs (160 to 162 atoms): 731 to 954 s each on 32 vCPUs (AMD EPYC).", "rev-vdW-DF2 relaxation in VASP, after a rough warm-up in PBEsol, 2 runs (160 to 162 atoms): 925 to 1,334 s each on 16 vCPUs (AMD EPYC).", "rev-vdW-DF2 force constants and dipole derivatives by finite differences in VASP, after a rough warm-up in PBEsol, 2 runs (160 to 162 atoms): 6,647 to 11,966 s each on 16 vCPUs (AMD EPYC).", "rev-vdW-DF2 forces in two fields along the normal in VASP, after a rough warm-up in PBEsol, 2 runs (160 to 162 atoms): 1,038 to 1,114 s each on 16 vCPUs (AMD EPYC).", "PBEsol relaxation in VASP, after a rough warm-up in PBEsol, 2 runs (160 to 162 atoms): 395 to 522 s each on 16 vCPUs (AMD EPYC).", "PBEsol force constants and dipole derivatives by finite differences in VASP, after a rough warm-up in PBEsol, 2 runs (160 to 162 atoms): 3,452 to 5,855 s each on 16 vCPUs (AMD EPYC).", "PBEsol Born charges by perturbation theory in VASP, after a rough warm-up in PBEsol, 2 runs (160 to 162 atoms): 2,090 to 3,794 s each on 16 vCPUs (AMD EPYC, Intel Xeon).", "PBEsol forces in two fields along the normal in VASP, after a rough warm-up in PBEsol, 2 runs (160 to 162 atoms): 752 to 833 s each on 16 vCPUs (AMD EPYC)."]}